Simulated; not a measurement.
{"formula": "La2CoAl8", "space_group": "P4/mmm", "property": "plasma frequency and Fermi velocity", "method": {"name": "r²SCAN", "program": "The DFT code and BoltzTraP2 26.3.1", "known_error": "In our tests on 28 metals, its plasma frequencies missed the measured ones by 13% in the median and were mostly too high, most of all in the magnets Fe and FeSn, at 1.7 and 2.6 times the measured."}, "notes": ["BoltzTraP2 interpolated the bands from 243 irreducible k-points. The sums over the Fermi surface are at 300 K, without spin–orbit coupling. The plasma frequency is Drude's, unscreened. All electrons are taken to have one mean free path λ, which isn't calculated. Correlations that make electrons heavier are left out.", "The remaining notes are on the crystal's structure and ground state.", "r²SCAN puts the magnetic metals Cr, Fe and Co too low in energy beside many of their compounds, so one that has been made can seem unstable, most of all where that element is among its competing phases."], "structure": {"cell": {"a": 4.33, "c": 11.539}, "sites": [["La", "2g", 0, 0, 0.3035], ["Co", "1a", 0, 0, 0], ["Al", "2e", 0, 0.5, 0.5], ["Al", "2h", 0.5, 0.5, 0.2997], ["Al", "4i", 0, 0.5, 0.1108]], "relaxed_in": "r²SCAN", "starting_structure": "a guess, made by putting other elements into a structure that a learned potential had relaxed, and scaling its cell"}, "values": {"plasma_frequency_eV": 4.38, "rms_fermi_velocity_1e5_m_per_s": 6.9, "resistivity_times_mean_free_path_1e-16_ohm_m2": 18.3, "lowest_plasma_frequency_eV": 2.63, "highest_plasma_frequency_eV": 5.03, "resistivity_times_mean_free_path_along_best_axis_1e-16_ohm_m2": 14.1, "resistivity_times_mean_free_path_along_worst_axis_1e-16_ohm_m2": 45.3}, "ground_state": {"method": "r²SCAN", "program": "dft", "energy_above_hull_meV_per_atom": 150, "magnetic_order": "none"}, "notes_on_the_results": {"notes": ["The plasma frequency is 5.03 eV in the ab plane and 2.63 along c, with a root mean square of 4.38. On their own k-mesh, these sums have 0.30 states per eV and atom at the Fermi level.", "The resistivity times λ is 14.1 × 10⁻¹⁶ Ω m² in the ab plane and 45.3 along c, with a harmonic mean of 18.3."]}, "run_times": {"this_property": ["r²SCAN single point with band energies (11 atoms, 196 k-points, bands at 45 k-points): 14 s on 4 vCPUs (AMD EPYC).", "r²SCAN single point with band energies, 4 runs (11 atoms, 196 k-points): from 9 s (bands at 105 k-points) to 13 s (bands at 320 k-points) on 16 vCPUs (AMD EPYC), summing to 41 s.", "BoltzTraP2, band interpolation and Boltzmann transport, 3 runs (11 atoms): from 4 s (6 bands, 45 irreducible k-points) to 6 s (7 bands, 243 irreducible k-points) on 4 vCPUs (AMD EPYC), summing to 14 s.", "Together these used 13 vCPU-minutes."]}}